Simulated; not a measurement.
{"formula": "LaPtSi2", "space_group": "Cmcm", "property": "optical response and colour of a metal", "method": {"name": "r²SCAN", "program": "dft", "known_error": "In our tests on 21 metals, its reflectance near 633 nm missed the measured one by 4 percentage points in the median, but by 19 to 28 in copper, TiN and AuAl₂, and in an earlier test by 38 in VN."}, "notes": ["The spectrum is that of independent particles, without local fields or spin–orbit coupling. The free electrons' damping isn't calculated, but taken as 0.1 eV. The transitions between bands are smeared by 0.1 eV, and their lifetimes, which would smooth peaks and dips, are left out.", "A reflectance is a flat surface's at normal incidence, and the colour is that of its mirror reflection in daylight. They and ε are means over polarisations. The film is free-standing and has that mean ε, and the sunlight is AM1.5G. The sphere is far smaller than the wavelength, and a value for a range is a mean over photon energy.", "r²SCAN misplaces the f levels of La, so the transitions from or to them are unreliable.", "The lowest plasmon is taken as the first energy at which ε₁ rises through zero with an ε₂ under 2, or under 5 if that zero is sharp. The strongest peak of energy loss can lie far higher. Over 8 eV ε₁ often grazes zero, so the plasmon can be many eV wide, and another zero could have counted. Its energy hasn't been tested against measurement."], "structure": {"cell": {"a": 4.366, "b": 16.894, "c": 4.271}, "sites": [["La", "4c", 0, 0.1057, 0.25], ["Pt", "4c", 0, 0.3192, 0.25], ["Si", "4c", 0, 0.4637, 0.25], ["Si", "4c", 0, 0.751, 0.25]], "relaxed_in": "r²SCAN", "starting_structure": "a calculated one from the Materials Project"}, "values": {"unscreened_plasma_energy_of_free_electrons_eV": 4.55, "least_unscreened_plasma_energy_over_polarisations_eV": 3.35, "polarisation_of_plasmon_and_onset": "along a", "lowest_plasmon_eV": 15.6, "interband_onset_eV": null, "reflectance_percent": {"450 nm": 44, "550 nm": 48, "633 nm": 49, "650 nm": 49}, "permittivity_at_633_nm": {"ε1": 2.3, "ε2": 16}, "interband_ε2": {"0.5 eV": 47, "0.75 eV": 38, "1 eV": 24, "1.25 eV": 19, "1.5 eV": 14, "2 eV": 16, "3 eV": 11, "5 eV": 8.0}, "colour_CIELAB": {"L*": 75, "a*": 0, "b*": 4, "C*": 4}, "sunlight_absorbed_by_an_opaque_piece_percent": 45, "daylight_through_a_10_nm_film_percent": 30, "width_of_hyperbolic_range_eV": 0.0, "absorption_of_a_small_sphere_in_water_um2_per_um3": {"400 to 700 nm": 18, "700 to 1350 nm": 7.2}, "mean_interband_ε2_from_800_to_2500_nm": 27}, "ground_state": {"method": "r²SCAN", "program": "dft", "energy_above_hull_meV_per_atom": 0, "magnetic_order": "none"}, "notes_on_the_results": {"notes": ["The free electrons' plasma energy is 4.55 eV (5.1 along a, 3.4 along b and 5.0 along c). The plasmon is given for light polarised along a, where the crystal conducts best. That polarisation's ε₁ first rises through zero at 1.51 eV, but with an ε₂ of 11 that is too damped to count as a plasmon. The lowest zero that is sharp, or has little loss, is the plasmon at 15.60 eV.", "For light polarised along a, the ε₂ of the transitions between bands is already over 1 at 0.3 eV, the lowest energy that is looked at, so no onset is given. A clear window, in which it stays under 1 just above the plasmon, is looked for only where the plasmon lies under 5 eV.", "At 633 nm, by axis, ε is 3.2 + 15i along a, 7.5 + 18i along b and −3.8 + 14i along c. Depending on the polarisation, it reflects 46% along a, 48% along b and 54% along c, a contrast of 8 points.", "The absorption of a small sphere of it in water has no strong, clear peak between 0.5 and 5 eV, but rises to 55 μm² per μm³ by 5 eV. The sphere's plasmon needs ε₁ near −3.5 and a small ε₂.", "From 3.04 eV to 6.69 eV, ε₁ is negative for one polarisation and positive for another, and that is the widest of several such stretches. But to count as hyperbolic it has to be larger in size than ε₂ in both, and no such range is 0.05 eV wide. Within that stretch it comes nearest at 6.32 eV, where ε is 1.5 + 7.4i along a, −1.6 + 6.3i along b and 0.61 + 7.1i along c."]}, "run_times": {"this_property": ["r²SCAN single point with independent-particle optics (8 atoms, 384 k-points, 80 empty bands): 78 min on 4 vCPUs (AMD EPYC)."]}}